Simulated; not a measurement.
{"formula": "CaPd4Zn2Ga", "space_group": "R-3m", "property": "electric field gradients and quadrupole couplings", "method": {"name": "r²SCAN", "program": "our DFT code", "known_error": "In our tests on 74 crystals, 83 quadrupole couplings of various elements lay typically 10% from the measured ones, and within 25% four times in five, though small ones can be far off."}, "notes": ["The gradients are for atoms at rest. Vzz is the tensor's principal value of largest size. A coupling is the size of eQVzz/h, for the isotope's tabulated quadrupole moment Q (Stone, IAEA, INDC(NDS)-0833, 2021). A site's number counts its element's sites in the structure's order."], "caution": "Some of these results are doubtful; see the notes after them.", "values": {"sites": {"Ca": {"Vzz_1e21_V_per_m2": -2.53, "asymmetry": 0.0, "isotope": "43Ca", "quadrupole_coupling_size_MHz": 2.5, "highest_NQR_line_MHz": 0.536}, "Pd1": {"Vzz_1e21_V_per_m2": 0.94, "asymmetry": 0.0, "isotope": "105Pd", "quadrupole_coupling_size_MHz": 15.0, "highest_NQR_line_MHz": 4.5}, "Pd2": {"Vzz_1e21_V_per_m2": 5.94, "asymmetry": 0.0, "isotope": "105Pd", "quadrupole_coupling_size_MHz": 94.7, "highest_NQR_line_MHz": 28.4}, "Zn": {"Vzz_1e21_V_per_m2": 4.85, "asymmetry": 0.0, "isotope": "67Zn", "quadrupole_coupling_size_MHz": 14.3, "highest_NQR_line_MHz": 4.3}, "Ga": {"Vzz_1e21_V_per_m2": -2.71, "asymmetry": 0.0, "Vzz_axis": "along c (towards a neighbouring Pd)", "isotope": "69Ga", "quadrupole_coupling_size_MHz": 11.2, "highest_NQR_line_MHz": 5.6}}}, "structure": {"cell": {"a": 4.319, "c": 24.654}, "sites": [["Ca", "3a", 0, 0, 0], ["Pd", "6c", 0, 0, 0.1312], ["Pd", "6c", 0, 0, 0.4012], ["Zn", "6c", 0, 0, 0.2434], ["Ga", "3b", 0, 0, 0.5]], "relaxed_in": "r²SCAN", "starting_structure": "a calculated one from the Alexandria database"}, "ground_state": {"method": "r²SCAN", "program": "our DFT code", "energy_above_hull_meV_per_atom": 109, "magnetic_order": "none"}, "notes_on_the_results": {"notes": ["By Löwdin's projections, Ga's p orbital along the axis of Vzz holds 0.84 electrons, and the two across it 0.86 each on average. These counts move charge from anions to cations, so they compare only between sites with like neighbours, and to about 0.03 electron. In our tests an imbalance of under 0.2 electron followed the gradient poorly.", "The gradient at Pd1 and Pd2 is what is left of large parts that cancel. In our repeats of gradients over 0.3 × 10²¹ V/m² that passed our other checks, our DFT code's and VASP's sizes differed by over a quarter at 3 of 36 sites of Pd and 12 of 55 of Pt.", "At Ca, Pd1, Pd2 and Zn, a coarser mesh of k-points may change the gradient by up to a quarter, or by 0.04 × 10²¹ V/m² where it is small."]}, "run_times": {"this_property": ["Our DFT code, r²SCAN single point with electric field gradients, 2 runs (8 atoms): 10 s (1,728 k-points) and 15 s (3,200 k-points) on 16 vCPUs (AMD EPYC).", "Our DFT code, r²SCAN single point (8 atoms, 722 k-points): 15 s on 4 vCPUs (AMD EPYC).", "Together these used 7.7 vCPU-minutes."]}}